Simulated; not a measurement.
{"formula": "Hf4ZnC2Sb", "space_group": "P-6m2", "property": "relaxed structure and formation energy", "method": {"name": "r²SCAN", "program": "dft", "known_error": "On alloys and other crystals with few anions or none in our tests, it missed measured formation enthalpies by 0.05 eV per atom and volumes by 1.5% on average. Its competing phases and elements may have used any of our builds. Put on one zero, their energies agreed within 0.13 meV per atom in nine of ten, but about one magnetic run in fifty ended in another state."}, "notes": ["A learned potential took the relaxation's first steps, and DFT finished it. No distortion of lower symmetry was looked for, except any that an order of spins or orbitals brings, so the crystal may be unstable against one.", "The values with spin–orbit coupling rest on a further run, with no atom moved. All the others leave it out.", "The hull is built from a list of measured and predicted phases of these elements, in the same method. Most of those were relaxed by a learned potential and then loosely by DFT, which in a few left the potential's cell as it was.", "In our tests the cohesive energies of 22 transition metals missed by 0.4 eV per atom on average, and a compound carries its elements' errors in proportion.", "The states at the Fermi level are averaged over about 0.1 eV.", "A label such as Hf1 counts that element's sites, in the structure's order.", "Our list of phases has no other structure of this formula, so none was compared."], "structure": {"cell": {"a": 3.328, "c": 13.992}, "sites": [["Hf", "2g", 0, 0, 0.3356], ["Hf", "2h", "1/3", "2/3", 0.1597], ["Zn", "1a", 0, 0, 0], ["C", "2i", "2/3", "1/3", 0.2482], ["Sb", "1d", "1/3", "2/3", 0.5]], "relaxed_in": "r²SCAN", "before_relaxation": {"source": "a calculated one from the Open Quantum Materials Database", "space_group": "P-6m2", "cell": {"a": 3.331, "c": 14.102}, "sites": [["Hf", "2g", 0, 0, 0.3348], ["Hf", "2h", "1/3", "2/3", 0.1602], ["Zn", "1a", 0, 0, 0], ["C", "2i", "2/3", "1/3", 0.2476], ["Sb", "1d", "1/3", "2/3", 0.5]]}}, "values": {"formation_energy_eV_per_atom": -0.711, "energy_above_hull_meV_per_atom": 81, "cohesive_energy_eV_per_atom": 6.3, "band_gap_eV": 0.0, "states_at_fermi_level_per_eV_per_atom": 0.46, "unenhanced_sommerfeld_coefficient_mJ_per_K2_per_mol_of_atoms": 1.08, "density_g_per_cm3": 11.45, "volume_Å3_per_atom": 16.77, "magnetic_order": "none", "formation_energy_with_spin_orbit_eV_per_atom": -0.712, "band_gap_with_spin_orbit_eV": 0.0, "states_at_fermi_level_with_spin_orbit_per_eV_per_atom": 0.47, "dimensions_of_bonding": 3, "is_polar": false, "nearest_neighbours_Å": {"Hf–C": 2.28, "Hf–Zn": 2.95, "Hf–Sb": 3.0}, "neighbours": {"Hf1": "3 C at 2.28 Å, 3 Sb at 3.00 Å and 9 Hf (3 at 3.12 and 6 at 3.33 Å)", "Hf2": "3 C at 2.29 Å, 3 Zn at 2.95 Å and 9 Hf (3 at 3.12 and 6 at 3.33 Å)", "Zn": "6 Hf at 2.95 Å and 6 Zn at 3.33 Å [anticuboctahedron]", "C": "6 Hf (3 at 2.28 and 3 at 2.29 Å) [CHf₆ octahedron, angles 86 to 94°]", "Sb": "6 Hf at 3.00 Å and 6 Sb at 3.33 Å [anticuboctahedron]"}, "lowest_mixture_of_other_formulas": [{"formula": "HfC", "space_group": "Fm-3m", "share_of_atoms": 0.438, "formation_energy_eV_per_atom": -1.086, "structure_is_from": "the Materials Project"}, {"formula": "Hf5ZnSb3", "space_group": "P6_3/mcm", "share_of_atoms": 0.281, "formation_energy_eV_per_atom": -0.566, "structure_is_from": "the Materials Project"}, {"formula": "Hf3Zn3C", "space_group": "Fd-3m", "share_of_atoms": 0.219, "formation_energy_eV_per_atom": -0.543, "structure_is_from": "the Materials Project"}, {"formula": "HfSb", "space_group": "Cmcm", "share_of_atoms": 0.062, "formation_energy_eV_per_atom": -0.624, "structure_is_from": "the Materials Project"}], "energy_above_that_mixture_meV_per_atom": 81}, "notes_on_the_results": {"notes": ["Through its 3 C, each Hf shares edges with 3 Hf, and corners with 9 Hf (Hf–C–Hf 93 to 180°). That count leaves out Zn and Sb.", "The formation energy is relative to hcp Hf, hcp Zn, graphite and rhombohedral Sb.", "No lower state came from starting with parallel spins."]}, "run_times": {"relaxation_and_ground_state": ["The learned potential PET-MAD, first guess at the structure, which DFT may not use (8 atoms): 13 s on 4 vCPUs (AMD EPYC).", "r²SCAN single point, 5 runs (8 atoms): from 10 s (363 k-points, light settings) to 24 s (900 k-points) on 4 vCPUs (AMD EPYC), summing to 92 s.", "r²SCAN relaxation (8 atoms, 363 k-points, 5 steps): 21 s on 4 vCPUs (AMD EPYC).", "r²SCAN relaxation (8 atoms, 900 k-points, 3 steps): 12 s on 16 vCPUs (AMD EPYC).", "r²SCAN single point with band energies (8 atoms, 432 k-points, bands at 150 k-points): 37 s on 4 vCPUs (AMD EPYC).", "r²SCAN single point with density of states (8 atoms, 243 k-points, 1,944-point k-mesh for the density of states): 27 s on 4 vCPUs (AMD EPYC).", "r²SCAN+SOC single point with density of states (8 atoms, 243 k-points, 1,944-point k-mesh for the density of states): 28 s on 16 vCPUs (AMD EPYC).", "Together these used 23 vCPU-minutes."]}}